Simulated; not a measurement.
{"formula": "Ag3CuSe2", "space_group": "Ibam", "property": "refractive index and optical absorption", "method": {"name": "r²SCAN by independent particles, moved to HSE06's gap, without excitons, local fields, phonons or spin–orbit coupling", "program": "dft", "known_error": "In our tests on 54 crystals with direct gaps over 1.2 eV, it missed the refractive index measured below the gap by 3% on average, while Abbe numbers were about a quarter too high, and absorption near the edge was often only half the measured."}, "notes": ["The onsets share the error of HSE06's gap. In our tests on 80 compounds of Cu or Ag, HSE06 missed the measured gap by 0.35 eV on average, and was usually too narrow.", "Coordinates of k are in the reciprocal axes of the conventional cell.", "The remaining notes are on the crystal's structure and ground state.", "r²SCAN puts Cu's and Ag's filled d levels too high, so such a compound's gap is typically 0.6 to 1.1 eV too narrow, and can close."], "caution": "Some of these results are doubtful; see the notes after them.", "structure": {"cell": {"a": 4.735, "b": 12.921, "c": 7.988}, "sites": [["Ag", "4a", 0, 0, 0.25], ["Ag", "8g", 0, 0.3359, 0.25], ["Cu", "4d", 0.5, 0, 0], ["Se", "8j", 0.1733, 0.1365, 0]], "relaxed_in": "r²SCAN", "starting_structure": "a calculated one from the Alexandria database"}, "values": {"refractive_index_at_long_wavelengths": 3.2, "electronic_permittivity": 10.2, "refractive_index_at_589_nm": 3.97, "refractive_index_at_589_nm_by_polarisation": {"along a": 3.5, "along b": 4.17, "along c": 4.32}, "birefringence_at_long_wavelengths": 0.421, "birefringence_at_589_nm": 0.813, "abbe_number": null, "onset_of_direct_absorption_at_1_per_μm_eV": 1.66, "onset_above_band_gap_eV": 0.65, "onset_of_direct_absorption_at_10_per_μm_eV": 1.99, "direct_absorption_at_589_nm_per_μm": 14, "efficiency_of_an_ideal_solar_cell_0.5_μm_thick_by_direct_absorption_percent": 16.0}, "ground_state": {"method": "r²SCAN", "program": "dft", "energy_above_hull_meV_per_atom": 44, "magnetic_order": "none"}, "notes_on_the_results": {"notes": ["Every transition is moved up by 0.47 eV, which makes the least direct gap 1.48 eV, as in HSE06. The band gap in HSE06 is 1.01 eV, and without phonons nothing is absorbed between the two.", "The transition across r²SCAN's least direct gap, at the zone-boundary point k = (0, 1, 0), is forbidden or nearly so: its Kane energy 2|p|²/m is under 0.01 eV. The first transition at that point whose mean Kane energy is 1 eV or more lies 0.60 eV higher.", "Some polarisation reaches 1 per μm at 1.59 eV, and at 2.00 eV all of them do, a spread of 0.41 eV. By axis, it is first reached at 2.00 eV along a, 1.59 eV along b and 1.86 eV along c.", "Up to 8 eV, the mean ε₂, smoothed by 0.1 eV, has a peak of 13 at 3.3 eV.", "Light of 589 nm lies above the direct gap, so the index there is the real part of a complex one, which we haven't tested and which can change fast with the wavelength. The mean index rises by 0.1329 from 656 to 486 nm, for an Abbe number of 22.3, which doesn't count, since the crystal absorbs at or near those wavelengths.", "Sunlight (AM1.5G) offers 47.9 mA/cm² above the band gap of 1.01 eV, of which a film 500 nm thick on a mirror, with no reflection at its front, absorbs 24.9 by direct transitions. With only the radiative loss of a perfect absorber with that gap, a film's efficiency would be 16.0%. With so indirect a gap a real film also absorbs with a phonon's help, as silicon does, and could be far more efficient.", "The remaining notes are on the crystal's structure and ground state.", "Another structure of this formula, one built by analogy with a form of Ag₃AuSe₂, in space group I4_132, lies 39 meV per atom below the crystal."]}, "run_times": {"this_property": ["HSE06 single point with band energies (12 atoms, 108 k-points, bands at 5 k-points): 42 s on 16 vCPUs (AMD EPYC).", "HSE06 single point (12 atoms, 108 k-points): 76 s on 16 vCPUs (Intel Xeon).", "r²SCAN single point with independent-particle optics (12 atoms, 135 k-points, 156 bands, k·p interpolation between the k-points): 1.9 min on 4 vCPUs (Intel Xeon).", "r²SCAN single point with independent-particle optics (12 atoms, 135 k-points, 1 k-point for the optics, 18 empty bands): 37 s on 4 vCPUs (Intel Xeon).", "Together these used 41 vCPU-minutes."]}}